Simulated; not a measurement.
{"series": "On α-AlF₃(01-12) with one added AlF₃ unit, one Al atom takes 3 of an anionic ligand in exchange for the surface's halide", "what_changes": "the ligand", "about": "These values are gathered from the members' own records, and the series may have further members that aren't given here. A pair of members is compared in the methods that have both. The methods disagree on it if two put it in opposite orders, each by more than any stated margin, and it's otherwise too close to tell if one is within that margin. Signs are counted likewise. A percentage is null where the mean size is within the margin. Agreement between methods doesn't show that they're right.", "quantities": [{"quantity": "the energy to take up the last ligand from its acid, in eV", "methods_and_checks": ["A model of a step in thermal atomic layer etching. Materials and reagents are varied systematically, so this pair needn't be a known or workable etch. Each value is the energy of its equation's right side less the left, so a large positive one is a very unfavourable step. What isn't in square brackets is a gas. Each gas is the one written molecule, though some would condense or form dimers, as those of Al and Ga do strongly. Plane-wave PAW DFT, with no zero-point terms. Learned potentials proposed the structures, r²SCAN+rVV10 converged them, and any other method is a single point on those. RPBE has no dispersion term, so can put a state that dispersion binds, as it does a large adsorbed molecule, far too high. This sort missed our check against the temperatures at which chlorosilanes and TiCl₄ begin to etch fluoride powders, which tests only an order. Over 17 cases, the energy of an atom's whole removal from one flat face in r²SCAN+rVV10 put 28 of 38 like pairs (74%) in the measured order, where the mark was 75% and chance gives 50%. Those cases rest on seven slabs, and no other ligand or sort of surface was tested. With two or more ligands on the atom, one search alone can miss a far lower form. "], "members": [{"member": "Br", "note": "[Al with 2 Br] + HBr → [Al with 3 Br] + HF. With 2 Br, the Al atom has moved 3.3 Å from its site. With 3 Br, the Al atom has moved 3.1 Å from its site. By a learned potential, the surface with 2 Br on its Al atom and 2 F fewer is metastable by about 0.3 eV.", "r²SCAN+rVV10": 0.53, "HSE06-D3(BJ)": 0.31, "rev-vdW-DF2": 0.49, "RPBE": 0.56, "ωB97M-V": 0.48}, {"member": "CF₃COO", "note": "No reliable value was found."}, {"member": "CH₃", "note": "[Al with 2 CH₃] + CH₄ → [Al with 3 CH₃] + HF. With 3 CH₃, the Al atom has moved 2.4 Å from its site, and is already partly removed. With 3 CH₃, a ligand is mainly bonded to a neighbouring Al atom. By a learned potential, the surface with 3 CH₃ on its Al atom and 3 F fewer is metastable by about 1.1 eV.", "r²SCAN+rVV10": 3.05, "HSE06-D3(BJ)": 2.85, "rev-vdW-DF2": 2.85, "RPBE": 2.84, "ωB97M-V": 2.95}, {"member": "CH₃COO", "note": "No reliable value was found."}, {"member": "Cl", "note": "[Al with 2 Cl] + HCl → [Al with 3 Cl] + HF. With 2 Cl, the Al atom has moved 3.6 Å from its site. With 3 Cl, the Al atom has moved 3.0 Å from its site. By a learned potential, the surface with 2 Cl on its Al atom and 2 F fewer is metastable by about 0.2 eV.", "r²SCAN+rVV10": 0.53, "HSE06-D3(BJ)": 0.37, "rev-vdW-DF2": 0.48, "RPBE": 0.55, "ωB97M-V": 0.48}, {"member": "C₂H₅", "note": "[Al with 2 C₂H₅] + C₂H₆ → [Al with 3 C₂H₅] + HF. With 2 C₂H₅, the Al atom has moved 2.3 Å from its site. With 3 C₂H₅, the Al atom has moved 2.3 Å from its site, and is already partly removed. By DFT, the surface with 3 C₂H₅ on its Al atom and 3 F fewer is metastable by about 0.8 eV.", "r²SCAN+rVV10": 3.04, "HSE06-D3(BJ)": 2.83, "rev-vdW-DF2": 2.85, "RPBE": 3.06, "ωB97M-V": 2.95}, {"member": "H", "note": "[Al with 2 H] + H₂ → [Al with 3 H] + HF. With 3 H, a form with a ligand on a neighbouring atom may lie lower. By a learned potential, the surface with 2 H on its Al atom and 2 F fewer is metastable by about 0.2 eV.", "r²SCAN+rVV10": 2.37, "HSE06-D3(BJ)": 2.11, "rev-vdW-DF2": 2.2, "RPBE": 1.95, "ωB97M-V": 2.3}, {"member": "HCOO", "note": "[Al with 2 HCOO] + HCOOH → [Al with 3 HCOO] + HF. With 2 HCOO, the Al atom has moved 3.7 Å from its site. With 3 HCOO, the Al atom has moved 3.7 Å from its site.", "r²SCAN+rVV10": -0.45, "HSE06-D3(BJ)": -0.39, "rev-vdW-DF2": -0.36, "RPBE": 0.18}, {"member": "I", "note": "[Al with 2 I] + HI → [Al with 3 I] + HF. With 2 I, the Al atom has moved 3.3 Å from its site. By a learned potential, the surface with 2 I on its Al atom and 2 F fewer is metastable by about 0.4 eV.", "r²SCAN+rVV10": 0.61, "HSE06-D3(BJ)": 0.31, "rev-vdW-DF2": 0.56, "RPBE": 0.64, "ωB97M-V": 0.57}, {"member": "Me₂amd", "note": "[Al with 2 Me₂amd] + H(Me₂amd) → [Al with 3 Me₂amd] + HF. With 3 Me₂amd, the Al atom has moved 2.1 Å from its site. Me₂amd is N,N'-dimethylacetamidinate. By a learned potential, the surface with 3 Me₂amd on its Al atom and 3 F fewer is metastable by about 1.5 eV.", "r²SCAN+rVV10": 1.01, "HSE06-D3(BJ)": 1.05, "rev-vdW-DF2": 1.08, "ωB97M-V": 0.87}, {"member": "NH₂", "note": "[Al with 2 NH₂] + NH₃ → [Al with 3 NH₂] + HF. With 2 NH₂, the Al atom has moved 3.4 Å from its site. With 3 NH₂, the Al atom has moved 3.5 Å from its site.", "r²SCAN+rVV10": 0.64, "HSE06-D3(BJ)": 0.5, "rev-vdW-DF2": 0.55, "RPBE": 0.67, "ωB97M-V": 0.57}, {"member": "NMe₂", "note": "[Al with 2 NMe₂] + HNMe₂ → [Al with 3 NMe₂] + HF. With 2 NMe₂, the Al atom has moved 3.5 Å from its site. With 3 NMe₂, the Al atom has moved 3.4 Å from its site. NMe₂ is dimethylamide.", "HSE06-D3(BJ)": 1.33, "rev-vdW-DF2": 1.34, "RPBE": 1.7, "ωB97M-V": 1.35}, {"member": "OH", "note": "[Al with 2 OH] + H₂O → [Al with 3 OH] + HF. With 2 OH, the Al atom has moved 3.5 Å from its site. On the surface AlH₃O₃F is held as an anion, with a Bader charge of -0.8. Its own record lists a doubt.", "r²SCAN+rVV10": 0.17, "HSE06-D3(BJ)": 0.1, "rev-vdW-DF2": 0.07, "RPBE": 0.16, "ωB97M-V": 0.17}, {"member": "OiPr", "note": "[Al with 2 OiPr] + iPrOH → [Al with 3 OiPr] + HF. OiPr is isopropoxide.", "r²SCAN+rVV10": 0.29, "HSE06-D3(BJ)": 0.25, "rev-vdW-DF2": 0.29, "RPBE": 1.09, "ωB97M-V": 0.19}, {"member": "SCH₃", "note": "[Al with 2 SCH₃] + CH₃SH → [Al with 3 SCH₃] + HF.", "r²SCAN+rVV10": 0.89, "HSE06-D3(BJ)": 0.71, "rev-vdW-DF2": 0.82, "RPBE": 0.95, "ωB97M-V": 0.85}, {"member": "acac", "note": "[Al with 2 acac] + Hacac → [Al with 3 acac] + HF. With 3 acac, the Al atom has moved 2.0 Å from its site. acac is acetylacetonate. By a learned potential, the surface with 3 acac on its Al atom and 3 F fewer is metastable by about 0.8 eV.", "r²SCAN+rVV10": -0.24, "HSE06-D3(BJ)": -0.16, "rev-vdW-DF2": -0.04, "RPBE": 1.44, "ωB97M-V": -0.43}, {"member": "acnac", "note": "[Al with 2 acnac] + Hacnac → [Al with 3 acnac] + HF. acnac is 4-iminopent-2-en-2-olate. By a learned potential, the surface with 3 acnac on its Al atom and 3 F fewer is metastable by about 0.4 eV. Its own record lists a doubt.", "r²SCAN+rVV10": 0.02, "HSE06-D3(BJ)": 0.05, "rev-vdW-DF2": 0.17, "RPBE": 1.53, "ωB97M-V": -0.2}, {"member": "dmae", "note": "[Al with 2 dmae] + Hdmae → [Al with 3 dmae] + HF. dmae is 2-dimethylaminoethoxide.", "r²SCAN+rVV10": 0.0, "HSE06-D3(BJ)": -0.05, "rev-vdW-DF2": 0.01, "RPBE": 0.83, "ωB97M-V": -0.11}, {"member": "hfac", "note": "[Al with 2 hfac] + Hhfac → [Al with 3 hfac] + HF. hfac is hexafluoroacetylacetonate. Its own record lists a doubt.", "r²SCAN+rVV10": -0.4, "HSE06-D3(BJ)": 0.0, "rev-vdW-DF2": -0.02, "ωB97M-V": -0.31}, {"member": "tfac", "note": "[Al with 2 tfac] + Htfac → [Al with 3 tfac] + HF. tfac is trifluoroacetylacetonate. By a learned potential, the surface with 3 tfac on its Al atom and 3 F fewer is metastable by about 0.9 eV.", "r²SCAN+rVV10": -0.18, "HSE06-D3(BJ)": -0.08, "rev-vdW-DF2": 0.0, "RPBE": 1.02, "ωB97M-V": -0.27}]}, {"quantity": "the energy for the atom to leave with its ligands, in eV", "methods_and_checks": ["A model of a step in thermal atomic layer etching. Materials and reagents are varied systematically, so this pair needn't be a known or workable etch. Each value is the energy of its equation's right side less the left, so a large positive one is a very unfavourable step. What isn't in square brackets is a gas. Each gas is the one written molecule, though some would condense or form dimers, as those of Al and Ga do strongly. Plane-wave PAW DFT, with no zero-point terms. Learned potentials proposed the structures, r²SCAN+rVV10 converged them, and any other method is a single point on those. RPBE has no dispersion term, so can put a state that dispersion binds, as it does a large adsorbed molecule, far too high. This sort missed our check against the temperatures at which chlorosilanes and TiCl₄ begin to etch fluoride powders, which tests only an order. Over 17 cases, the energy of an atom's whole removal from one flat face in r²SCAN+rVV10 put 28 of 38 like pairs (74%) in the measured order, where the mark was 75% and chance gives 50%. Those cases rest on seven slabs, and no other ligand or sort of surface was tested. With two or more ligands on the atom, one search alone can miss a far lower form. "], "members": [{"member": "Br", "note": "[Al with 3 Br] → [vacancy] + AlBr₃. With 3 Br, the Al atom has moved 3.1 Å from its site.", "r²SCAN+rVV10": 2.81, "HSE06-D3(BJ)": 2.7, "rev-vdW-DF2": 2.31, "RPBE": 0.94, "ωB97M-V": 2.76}, {"member": "CF₃COO", "note": "No reliable value was found."}, {"member": "CH₃", "note": "[Al with 3 CH₃] → [vacancy] + Al(CH₃)₃. With 3 CH₃, the Al atom has moved 2.4 Å from its site, and is already partly removed. With 3 CH₃, a ligand is mainly bonded to a neighbouring Al atom. By a learned potential, the surface with 3 CH₃ on its Al atom and 3 F fewer is metastable by about 1.1 eV.", "r²SCAN+rVV10": 2.05, "HSE06-D3(BJ)": 1.96, "rev-vdW-DF2": 1.8, "RPBE": 0.87, "ωB97M-V": 2.01}, {"member": "CH₃COO", "note": "No reliable value was found."}, {"member": "Cl", "note": "[Al with 3 Cl] → [vacancy] + AlCl₃. With 3 Cl, the Al atom has moved 3.0 Å from its site.", "r²SCAN+rVV10": 2.88, "HSE06-D3(BJ)": 2.7, "rev-vdW-DF2": 2.37, "RPBE": 1.05, "ωB97M-V": 2.79}, {"member": "C₂H₅", "note": "[Al with 3 C₂H₅] → [vacancy] + Al(C₂H₅)₃. With 3 C₂H₅, the Al atom has moved 2.3 Å from its site, and is already partly removed. By DFT, the surface with 3 C₂H₅ on its Al atom and 3 F fewer is metastable by about 0.8 eV.", "r²SCAN+rVV10": 2.32, "HSE06-D3(BJ)": 2.15, "rev-vdW-DF2": 1.92, "RPBE": 0.38, "ωB97M-V": 2.23}, {"member": "H", "note": "[Al with 3 H] → [vacancy] + AlH₃. With 3 H, a form with a ligand on a neighbouring atom may lie lower.", "r²SCAN+rVV10": 2.4, "HSE06-D3(BJ)": 2.27, "rev-vdW-DF2": 2.03, "RPBE": 1.31, "ωB97M-V": 2.2}, {"member": "HCOO", "note": "[Al with 3 HCOO] → [vacancy] + Al(HCOO)₃. With 3 HCOO, the Al atom has moved 3.7 Å from its site.", "r²SCAN+rVV10": 4.85, "HSE06-D3(BJ)": 4.5, "rev-vdW-DF2": 4.22, "RPBE": 2.29, "ωB97M-V": 4.81}, {"member": "I", "note": "[Al with 3 I] → [vacancy] + AlI₃.", "r²SCAN+rVV10": 2.72, "HSE06-D3(BJ)": 2.71, "rev-vdW-DF2": 2.24, "RPBE": 0.78, "ωB97M-V": 2.7}, {"member": "Me₂amd", "note": "[Al with 3 Me₂amd] → [vacancy] + Al(Me₂amd)₃. With 3 Me₂amd, the Al atom has moved 2.1 Å from its site. By a learned potential, the surface with 3 Me₂amd on its Al atom and 3 F fewer is metastable by about 1.5 eV.", "r²SCAN+rVV10": 3.57, "HSE06-D3(BJ)": 3.11, "rev-vdW-DF2": 2.84, "ωB97M-V": 3.68}, {"member": "NH₂", "note": "[Al with 3 NH₂] → [vacancy] + Al(NH₂)₃. With 3 NH₂, the Al atom has moved 3.5 Å from its site.", "r²SCAN+rVV10": 5.21, "HSE06-D3(BJ)": 5.06, "rev-vdW-DF2": 4.69, "RPBE": 3.31, "ωB97M-V": 5.08}, {"member": "NMe₂", "note": "[Al with 3 NMe₂] → [vacancy] + Al(NMe₂)₃. With 3 NMe₂, the Al atom has moved 3.4 Å from its site.", "r²SCAN+rVV10": 4.15, "HSE06-D3(BJ)": 3.85, "rev-vdW-DF2": 3.52, "RPBE": 1.17, "ωB97M-V": 4.14}, {"member": "OH", "note": "[Al with 3 OH] → [vacancy] + Al(OH)₃. On the surface AlH₃O₃F is held as an anion, with a Bader charge of -0.8. Its own record lists a doubt.", "r²SCAN+rVV10": 4.65, "HSE06-D3(BJ)": 4.4, "rev-vdW-DF2": 4.1, "RPBE": 2.79, "ωB97M-V": 4.49}, {"member": "OiPr", "note": "[Al with 3 OiPr] → [vacancy] + Al(OiPr)₃.", "r²SCAN+rVV10": 4.95, "HSE06-D3(BJ)": 4.59, "rev-vdW-DF2": 4.2, "RPBE": 1.34, "ωB97M-V": 4.94}, {"member": "SCH₃", "note": "[Al with 3 SCH₃] → [vacancy] + Al(SCH₃)₃.", "r²SCAN+rVV10": 3.73, "HSE06-D3(BJ)": 3.67, "rev-vdW-DF2": 3.23, "RPBE": 1.47, "ωB97M-V": 3.65}, {"member": "acac", "note": "[Al with 3 acac] → [vacancy] + Al(acac)₃. With 3 acac, the Al atom has moved 2.0 Å from its site. By a learned potential, the surface with 3 acac on its Al atom and 3 F fewer is metastable by about 0.8 eV.", "r²SCAN+rVV10": 3.91, "HSE06-D3(BJ)": 3.61, "rev-vdW-DF2": 3.21, "RPBE": 0.27, "ωB97M-V": 3.98}, {"member": "acnac", "note": "[Al with 3 acnac] → [vacancy] + Al(acnac)₃. By a learned potential, the surface with 3 acnac on its Al atom and 3 F fewer is metastable by about 0.4 eV. Its own record lists a doubt.", "r²SCAN+rVV10": 4.46, "HSE06-D3(BJ)": 4.17, "rev-vdW-DF2": 3.74, "RPBE": 0.66, "ωB97M-V": 4.55}, {"member": "dmae", "note": "[Al with 3 dmae] → [vacancy] + Al(dmae)₃.", "r²SCAN+rVV10": 5.18, "HSE06-D3(BJ)": 4.68, "rev-vdW-DF2": 4.22, "RPBE": 0.63, "ωB97M-V": 5.18}, {"member": "hfac", "note": "[Al with 3 hfac] → [vacancy] + Al(hfac)₃. Its own record lists a doubt.", "r²SCAN+rVV10": 3.92, "HSE06-D3(BJ)": 2.73, "rev-vdW-DF2": 2.64, "ωB97M-V": 3.58}, {"member": "tfac", "note": "[Al with 3 tfac] → [vacancy] + Al(tfac)₃. By a learned potential, the surface with 3 tfac on its Al atom and 3 F fewer is metastable by about 0.9 eV.", "r²SCAN+rVV10": 3.97, "HSE06-D3(BJ)": 3.24, "rev-vdW-DF2": 2.99, "RPBE": -0.25, "ωB97M-V": 3.81}]}, {"quantity": "the energy of the whole removal from this site, in eV", "methods_and_checks": ["A model of a step in thermal atomic layer etching. Materials and reagents are varied systematically, so this pair needn't be a known or workable etch. Each value is the energy of its equation's right side less the left, so a large positive one is a very unfavourable step. What isn't in square brackets is a gas. Each gas is the one written molecule, though some would condense or form dimers, as those of Al and Ga do strongly. Plane-wave PAW DFT, with no zero-point terms. Learned potentials proposed the structures, r²SCAN+rVV10 converged them, and any other method is a single point on those. RPBE has no dispersion term, so can put a state that dispersion binds, as it does a large adsorbed molecule, far too high. This sort missed our check against the temperatures at which chlorosilanes and TiCl₄ begin to etch fluoride powders, which tests only an order. Over 17 cases, the energy of an atom's whole removal from one flat face in r²SCAN+rVV10 put 28 of 38 like pairs (74%) in the measured order, where the mark was 75% and chance gives 50%. Those cases rest on seven slabs, and no other ligand or sort of surface was tested. With two or more ligands on the atom, one search alone can miss a far lower form. "], "members": [{"member": "Br", "note": "[surface] + 3 HBr → [vacancy] + AlBr₃ + 3 HF.", "r²SCAN+rVV10": 4.18, "HSE06-D3(BJ)": 3.58, "rev-vdW-DF2": 3.58, "RPBE": 2.41, "ωB97M-V": 3.97}, {"member": "CF₃COO", "note": "[surface] + 3 CF₃COOH → [vacancy] + Al(CF₃COO)₃ + 3 HF.", "r²SCAN+rVV10": 3.44, "HSE06-D3(BJ)": 3.15, "rev-vdW-DF2": 2.97, "RPBE": 2.29, "ωB97M-V": 3.27}, {"member": "CH₃", "note": "[surface] + 3 CH₄ → [vacancy] + Al(CH₃)₃ + 3 HF.", "r²SCAN+rVV10": 9.48, "HSE06-D3(BJ)": 8.77, "rev-vdW-DF2": 8.58, "RPBE": 7.42, "ωB97M-V": 9.1}, {"member": "CH₃COO", "note": "[surface] + 3 CH₃COOH → [vacancy] + Al(CH₃COO)₃ + 3 HF. Its own record lists a doubt.", "r²SCAN+rVV10": 3.07, "HSE06-D3(BJ)": 2.78, "rev-vdW-DF2": 2.62, "RPBE": 1.99, "ωB97M-V": 2.89}, {"member": "Cl", "note": "[surface] + 3 HCl → [vacancy] + AlCl₃ + 3 HF.", "r²SCAN+rVV10": 4.18, "HSE06-D3(BJ)": 3.66, "rev-vdW-DF2": 3.57, "RPBE": 2.43, "ωB97M-V": 3.97}, {"member": "C₂H₅", "note": "[surface] + 3 C₂H₆ → [vacancy] + Al(C₂H₅)₃ + 3 HF.", "r²SCAN+rVV10": 9.78, "HSE06-D3(BJ)": 9.06, "rev-vdW-DF2": 8.84, "RPBE": 7.81, "ωB97M-V": 9.4}, {"member": "H", "note": "[surface] + 3 H₂ → [vacancy] + AlH₃ + 3 HF.", "r²SCAN+rVV10": 8.86, "HSE06-D3(BJ)": 8.01, "rev-vdW-DF2": 7.96, "RPBE": 6.61, "ωB97M-V": 8.37}, {"member": "HCOO", "note": "[surface] + 3 HCOOH → [vacancy] + Al(HCOO)₃ + 3 HF.", "r²SCAN+rVV10": 3.3, "HSE06-D3(BJ)": 3.04, "rev-vdW-DF2": 2.87, "RPBE": 2.19, "ωB97M-V": 3.13}, {"member": "I", "note": "[surface] + 3 HI → [vacancy] + AlI₃ + 3 HF.", "r²SCAN+rVV10": 4.47, "HSE06-D3(BJ)": 3.75, "rev-vdW-DF2": 3.86, "RPBE": 2.64, "ωB97M-V": 4.28}, {"member": "Me₂amd", "note": "[surface] + 3 H(Me₂amd) → [vacancy] + Al(Me₂amd)₃ + 3 HF.", "r²SCAN+rVV10": 4.45, "HSE06-D3(BJ)": 3.92, "rev-vdW-DF2": 3.78, "RPBE": 3.37, "ωB97M-V": 4.26}, {"member": "NH₂", "note": "[surface] + 3 NH₃ → [vacancy] + Al(NH₂)₃ + 3 HF.", "r²SCAN+rVV10": 6.57, "HSE06-D3(BJ)": 6.05, "rev-vdW-DF2": 5.8, "RPBE": 4.83, "ωB97M-V": 6.25}, {"member": "NMe₂", "note": "[surface] + 3 HNMe₂ → [vacancy] + Al(NMe₂)₃ + 3 HF.", "r²SCAN+rVV10": 6.69, "HSE06-D3(BJ)": 6.17, "rev-vdW-DF2": 5.87, "RPBE": 5.21, "ωB97M-V": 6.4}, {"member": "OH", "note": "[surface] + 3 H₂O → [vacancy] + Al(OH)₃ + 3 HF. Its own record lists a doubt.", "r²SCAN+rVV10": 4.96, "HSE06-D3(BJ)": 4.57, "rev-vdW-DF2": 4.26, "RPBE": 3.29, "ωB97M-V": 4.72}, {"member": "OiPr", "note": "[surface] + 3 iPrOH → [vacancy] + Al(OiPr)₃ + 3 HF.", "r²SCAN+rVV10": 5.0, "HSE06-D3(BJ)": 4.58, "rev-vdW-DF2": 4.28, "RPBE": 3.57, "ωB97M-V": 4.73}, {"member": "SCH₃", "note": "[surface] + 3 CH₃SH → [vacancy] + Al(SCH₃)₃ + 3 HF.", "r²SCAN+rVV10": 5.78, "HSE06-D3(BJ)": 5.14, "rev-vdW-DF2": 5.06, "RPBE": 4.04, "ωB97M-V": 5.61}, {"member": "acac", "note": "[surface] + 3 Hacac → [vacancy] + Al(acac)₃ + 3 HF.", "r²SCAN+rVV10": 2.3, "HSE06-D3(BJ)": 2.02, "rev-vdW-DF2": 1.95, "RPBE": 1.61, "ωB97M-V": 1.98}, {"member": "acnac", "note": "[surface] + 3 Hacnac → [vacancy] + Al(acnac)₃ + 3 HF. Its own record lists a doubt.", "r²SCAN+rVV10": 3.08, "HSE06-D3(BJ)": 2.74, "rev-vdW-DF2": 2.66, "RPBE": 2.38, "ωB97M-V": 2.82}, {"member": "dmae", "note": "[surface] + 3 Hdmae → [vacancy] + Al(dmae)₃ + 3 HF.", "r²SCAN+rVV10": 3.28, "HSE06-D3(BJ)": 2.99, "rev-vdW-DF2": 2.77, "RPBE": 2.77, "ωB97M-V": 3.01}, {"member": "hfac", "note": "[surface] + 3 Hhfac → [vacancy] + Al(hfac)₃ + 3 HF. Its own record lists a doubt.", "r²SCAN+rVV10": 1.96, "HSE06-D3(BJ)": 1.73, "rev-vdW-DF2": 1.63, "RPBE": 1.36, "ωB97M-V": 1.73}, {"member": "tfac", "note": "[surface] + 3 Htfac → [vacancy] + Al(tfac)₃ + 3 HF.", "r²SCAN+rVV10": 2.15, "HSE06-D3(BJ)": 1.89, "rev-vdW-DF2": 1.83, "RPBE": 1.57, "ωB97M-V": 1.82}], "agreement": {"margin": 0.03, "all methods but RPBE": {"on_each_member's_sign": {"agree": 20, "disagree": 0}, "on_each_pair's_order": {"agree": 185, "disagree": 2, "too_close_to_tell": 3}}, "all methods": {"on_each_member's_sign": {"agree": 20, "disagree": 0}, "on_each_pair's_order": {"agree": 177, "disagree": 10, "too_close_to_tell": 3}}, "HSE06-D3(BJ) against r²SCAN+rVV10": {"on_each_member's_sign": {"agree": 20, "disagree": 0}, "on_each_pair's_order": {"agree": 185, "disagree": 0, "too_close_to_tell": 5}, "mean_difference": -0.469, "mean_absolute_difference_as_percent_of_the_mean_size": 9.7, "mean_absolute_difference_in_changes_between_members_as_percent_of_their_mean_size": 8.4}, "rev-vdW-DF2 against r²SCAN+rVV10": {"on_each_member's_sign": {"agree": 20, "disagree": 0}, "on_each_pair's_order": {"agree": 185, "disagree": 0, "too_close_to_tell": 5}, "mean_difference": -0.612, "mean_absolute_difference_as_percent_of_the_mean_size": 12.6, "mean_absolute_difference_in_changes_between_members_as_percent_of_their_mean_size": 8.8}, "ωB97M-V against r²SCAN+rVV10": {"on_each_member's_sign": {"agree": 20, "disagree": 0}, "on_each_pair's_order": {"agree": 185, "disagree": 0, "too_close_to_tell": 5}, "mean_difference": -0.263, "mean_absolute_difference_as_percent_of_the_mean_size": 5.4, "mean_absolute_difference_in_changes_between_members_as_percent_of_their_mean_size": 3.7}, "RPBE against r²SCAN+rVV10": {"on_each_member's_sign": {"agree": 20, "disagree": 0}, "on_each_pair's_order": {"agree": 178, "disagree": 7, "too_close_to_tell": 5}, "mean_difference": -1.36, "mean_absolute_difference_as_percent_of_the_mean_size": 28.0, "mean_absolute_difference_in_changes_between_members_as_percent_of_their_mean_size": 24.1}}}, {"quantity": "the energy of the whole removal from the bulk crystal, in eV", "methods_and_checks": ["A model of a step in thermal atomic layer etching. Materials and reagents are varied systematically, so this pair needn't be a known or workable etch. Each value is the energy of its equation's right side less the left, so a large positive one is a very unfavourable step. What isn't in square brackets is a gas. Each gas is the one written molecule, though some would condense or form dimers, as those of Al and Ga do strongly. Plane-wave PAW DFT, with no zero-point terms. Learned potentials proposed the structures, r²SCAN+rVV10 converged them, and any other method is a single point on those. RPBE has no dispersion term, so can put a state that dispersion binds, as it does a large adsorbed molecule, far too high. This sort missed our check against the temperatures at which chlorosilanes and TiCl₄ begin to etch fluoride powders, which tests only an order. Over 17 cases, the energy of an atom's whole removal from one flat face in r²SCAN+rVV10 put 28 of 38 like pairs (74%) in the measured order, where the mark was 75% and chance gives 50%. Those cases rest on seven slabs, and no other ligand or sort of surface was tested. With two or more ligands on the atom, one search alone can miss a far lower form. "], "members": [{"member": "Br", "note": "[Al's share of the crystal] + 3 HBr → AlBr₃ + 3 HF.", "r²SCAN+rVV10": 4.1, "HSE06-D3(BJ)": 3.52, "rev-vdW-DF2": 3.56, "RPBE": 2.4, "ωB97M-V": 3.91}, {"member": "CF₃COO", "note": "[Al's share of the crystal] + 3 CF₃COOH → Al(CF₃COO)₃ + 3 HF.", "r²SCAN+rVV10": 3.35, "HSE06-D3(BJ)": 3.1, "rev-vdW-DF2": 2.95, "RPBE": 2.29, "ωB97M-V": 3.21}, {"member": "CH₃", "note": "[Al's share of the crystal] + 3 CH₄ → Al(CH₃)₃ + 3 HF.", "r²SCAN+rVV10": 9.4, "HSE06-D3(BJ)": 8.71, "rev-vdW-DF2": 8.56, "RPBE": 7.42, "ωB97M-V": 9.04}, {"member": "CH₃COO", "note": "[Al's share of the crystal] + 3 CH₃COOH → Al(CH₃COO)₃ + 3 HF. Its own record lists a doubt.", "r²SCAN+rVV10": 2.99, "HSE06-D3(BJ)": 2.73, "rev-vdW-DF2": 2.6, "RPBE": 1.98, "ωB97M-V": 2.83}, {"member": "Cl", "note": "[Al's share of the crystal] + 3 HCl → AlCl₃ + 3 HF.", "r²SCAN+rVV10": 4.1, "HSE06-D3(BJ)": 3.6, "rev-vdW-DF2": 3.55, "RPBE": 2.43, "ωB97M-V": 3.91}, {"member": "C₂H₅", "note": "[Al's share of the crystal] + 3 C₂H₆ → Al(C₂H₅)₃ + 3 HF.", "r²SCAN+rVV10": 9.7, "HSE06-D3(BJ)": 9.01, "rev-vdW-DF2": 8.82, "RPBE": 7.81, "ωB97M-V": 9.33}, {"member": "H", "note": "[Al's share of the crystal] + 3 H₂ → AlH₃ + 3 HF.", "r²SCAN+rVV10": 8.78, "HSE06-D3(BJ)": 7.95, "rev-vdW-DF2": 7.94, "RPBE": 6.61, "ωB97M-V": 8.31}, {"member": "HCOO", "note": "[Al's share of the crystal] + 3 HCOOH → Al(HCOO)₃ + 3 HF.", "r²SCAN+rVV10": 3.22, "HSE06-D3(BJ)": 2.98, "rev-vdW-DF2": 2.85, "RPBE": 2.19, "ωB97M-V": 3.07}, {"member": "I", "note": "[Al's share of the crystal] + 3 HI → AlI₃ + 3 HF.", "r²SCAN+rVV10": 4.39, "HSE06-D3(BJ)": 3.7, "rev-vdW-DF2": 3.84, "RPBE": 2.64, "ωB97M-V": 4.22}, {"member": "Me₂amd", "note": "[Al's share of the crystal] + 3 H(Me₂amd) → Al(Me₂amd)₃ + 3 HF.", "r²SCAN+rVV10": 4.37, "HSE06-D3(BJ)": 3.87, "rev-vdW-DF2": 3.76, "RPBE": 3.36, "ωB97M-V": 4.2}, {"member": "NH₂", "note": "[Al's share of the crystal] + 3 NH₃ → Al(NH₂)₃ + 3 HF.", "r²SCAN+rVV10": 6.49, "HSE06-D3(BJ)": 6.0, "rev-vdW-DF2": 5.78, "RPBE": 4.82, "ωB97M-V": 6.19}, {"member": "NMe₂", "note": "[Al's share of the crystal] + 3 HNMe₂ → Al(NMe₂)₃ + 3 HF.", "r²SCAN+rVV10": 6.61, "HSE06-D3(BJ)": 6.12, "rev-vdW-DF2": 5.85, "RPBE": 5.2, "ωB97M-V": 6.34}, {"member": "OH", "note": "[Al's share of the crystal] + 3 H₂O → Al(OH)₃ + 3 HF. Its own record lists a doubt.", "r²SCAN+rVV10": 4.88, "HSE06-D3(BJ)": 4.52, "rev-vdW-DF2": 4.24, "RPBE": 3.28, "ωB97M-V": 4.65}, {"member": "OiPr", "note": "[Al's share of the crystal] + 3 iPrOH → Al(OiPr)₃ + 3 HF.", "r²SCAN+rVV10": 4.92, "HSE06-D3(BJ)": 4.52, "rev-vdW-DF2": 4.25, "RPBE": 3.57, "ωB97M-V": 4.67}, {"member": "SCH₃", "note": "[Al's share of the crystal] + 3 CH₃SH → Al(SCH₃)₃ + 3 HF.", "r²SCAN+rVV10": 5.7, "HSE06-D3(BJ)": 5.09, "rev-vdW-DF2": 5.04, "RPBE": 4.04, "ωB97M-V": 5.55}, {"member": "acac", "note": "[Al's share of the crystal] + 3 Hacac → Al(acac)₃ + 3 HF.", "r²SCAN+rVV10": 2.22, "HSE06-D3(BJ)": 1.96, "rev-vdW-DF2": 1.93, "RPBE": 1.61, "ωB97M-V": 1.91}, {"member": "acnac", "note": "[Al's share of the crystal] + 3 Hacnac → Al(acnac)₃ + 3 HF. Its own record lists a doubt.", "r²SCAN+rVV10": 3.0, "HSE06-D3(BJ)": 2.68, "rev-vdW-DF2": 2.64, "RPBE": 2.38, "ωB97M-V": 2.76}, {"member": "dmae", "note": "[Al's share of the crystal] + 3 Hdmae → Al(dmae)₃ + 3 HF.", "r²SCAN+rVV10": 3.2, "HSE06-D3(BJ)": 2.94, "rev-vdW-DF2": 2.74, "RPBE": 2.77, "ωB97M-V": 2.95}, {"member": "hfac", "note": "[Al's share of the crystal] + 3 Hhfac → Al(hfac)₃ + 3 HF. Its own record lists a doubt.", "r²SCAN+rVV10": 1.88, "HSE06-D3(BJ)": 1.67, "rev-vdW-DF2": 1.61, "RPBE": 1.35, "ωB97M-V": 1.67}, {"member": "tfac", "note": "[Al's share of the crystal] + 3 Htfac → Al(tfac)₃ + 3 HF.", "r²SCAN+rVV10": 2.07, "HSE06-D3(BJ)": 1.84, "rev-vdW-DF2": 1.81, "RPBE": 1.56, "ωB97M-V": 1.76}], "agreement": {"margin": 0.03, "all methods but RPBE": {"on_each_member's_sign": {"agree": 20, "disagree": 0}, "on_each_pair's_order": {"agree": 185, "disagree": 2, "too_close_to_tell": 3}}, "all methods": {"on_each_member's_sign": {"agree": 20, "disagree": 0}, "on_each_pair's_order": {"agree": 177, "disagree": 10, "too_close_to_tell": 3}}, "HSE06-D3(BJ) against r²SCAN+rVV10": {"on_each_member's_sign": {"agree": 20, "disagree": 0}, "on_each_pair's_order": {"agree": 185, "disagree": 0, "too_close_to_tell": 5}, "mean_difference": -0.443, "mean_absolute_difference_as_percent_of_the_mean_size": 9.3, "mean_absolute_difference_in_changes_between_members_as_percent_of_their_mean_size": 8.4}, "rev-vdW-DF2 against r²SCAN+rVV10": {"on_each_member's_sign": {"agree": 20, "disagree": 0}, "on_each_pair's_order": {"agree": 185, "disagree": 0, "too_close_to_tell": 5}, "mean_difference": -0.552, "mean_absolute_difference_as_percent_of_the_mean_size": 11.6, "mean_absolute_difference_in_changes_between_members_as_percent_of_their_mean_size": 8.8}, "ωB97M-V against r²SCAN+rVV10": {"on_each_member's_sign": {"agree": 20, "disagree": 0}, "on_each_pair's_order": {"agree": 185, "disagree": 0, "too_close_to_tell": 5}, "mean_difference": -0.244, "mean_absolute_difference_as_percent_of_the_mean_size": 5.1, "mean_absolute_difference_in_changes_between_members_as_percent_of_their_mean_size": 3.8}, "RPBE against r²SCAN+rVV10": {"on_each_member's_sign": {"agree": 20, "disagree": 0}, "on_each_pair's_order": {"agree": 178, "disagree": 7, "too_close_to_tell": 5}, "mean_difference": -1.28, "mean_absolute_difference_as_percent_of_the_mean_size": 26.9, "mean_absolute_difference_in_changes_between_members_as_percent_of_their_mean_size": 24.1}}}]}